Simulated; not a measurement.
{"formula": "AgHf2TeO8", "space_group": "Cmmm", "property": "electric field gradients and quadrupole couplings", "method": {"name": "r²SCAN", "program": "dft", "known_error": "In our tests on 74 crystals, none a known magnet or with a U, 83 quadrupole couplings lay typically 10% from the measured ones, but small ones can be far off, and in four salts with nearly degenerate d orbitals Fe's Mössbauer splittings were mostly 1.6 to 3 times too large."}, "notes": ["The gradients are for atoms at rest. Vzz is the tensor's principal value of largest size. A coupling is the size of eQVzz/h, for the isotope's tabulated quadrupole moment Q (Stone, IAEA, INDC(NDS)-0833, 2021). A site's number counts its element's sites in the structure's order.", "Spin–orbit coupling is left out, which can move the gradients at and beside Hf and Te. In our tests it moved some heavy elements' by next to nothing, and Bi's in Bi₂Se₃ by over half.", "The gradients are those of the magnetic state, whose order, uneven filling of the orbitals or slight distortion can give a site a gradient or an asymmetry that the structure's symmetry forbids. Where it makes a site's atoms differ, the largest is given. An NQR line leaves out the hyperfine field of that order, which would split it.", "The remaining notes are on the crystal's structure and ground state.", "r²SCAN can choose the wrong magnetic order, or give one to a crystal that really has none."], "caution": "The crystal's structure or ground state is in some doubt; see the notes after the results.", "structure": {"cell": {"a": 6.658, "b": 6.714, "c": 6.624}, "sites": [["Ag", "2a", 0, 0, 0], ["Hf", "4l", 0, 0.5, 0.2456], ["Te", "2d", 0, 0, 0.5], ["O", "4g", 0.3137, 0, 0], ["O", "4h", 0.292, 0, 0.5], ["O", "8n", 0, 0.1966, 0.2912]], "relaxed_in": "r²SCAN", "starting_structure": "a calculated one from the Alexandria database"}, "values": {"sites": {"Ag": {"Vzz_1e21_V_per_m2": 12.0, "asymmetry": 0.22}, "Hf": {"Vzz_1e21_V_per_m2": 21.5, "asymmetry": 0.28, "isotope": "177Hf", "quadrupole_coupling_size_MHz": 1754, "highest_NQR_line_MHz": 373}, "Te": {"Vzz_1e21_V_per_m2": 6.55, "asymmetry": 0.59}, "O1": {"Vzz_1e21_V_per_m2": 6.24, "asymmetry": 0.29, "Vzz_axis": "along a (towards a neighbouring Ag)", "isotope": "17O", "quadrupole_coupling_size_MHz": 3.86, "highest_NQR_line_MHz": 1.14}, "O2": {"Vzz_1e21_V_per_m2": 11.1, "asymmetry": 0.64, "Vzz_axis": "along a (towards a neighbouring Te)", "isotope": "17O", "quadrupole_coupling_size_MHz": 6.9, "highest_NQR_line_MHz": 1.94}, "O3": {"Vzz_1e21_V_per_m2": 11.2, "asymmetry": 0.42, "Vzz_axis": "towards a neighbouring Te", "isotope": "17O", "quadrupole_coupling_size_MHz": 6.96, "highest_NQR_line_MHz": 2.02}}}, "ground_state": {"method": "r²SCAN", "program": "dft", "energy_above_hull_meV_per_atom": 36, "magnetic_order": "antiferromagnetic"}, "notes_on_the_results": {"notes": ["By Löwdin's projections, O1's p orbital along the axis of Vzz holds 1.56 electrons, and the two across it 1.71 each on average; O2's p orbital along the axis of Vzz holds 1.51 electrons, and the two across it 1.79 each on average; O3's p orbital along the axis of Vzz holds 1.50 electrons, and the two across it 1.78 each on average. These counts move charge from anions to cations, so they compare only between sites with like neighbours, and to about 0.03 electron. In our tests such counts followed large changes of a gradient, but not always those of about 10%.", "The remaining notes are on the crystal's structure and ground state.", "Without a U, the gap in r²SCAN of a compound with moments on an open d shell can be several times too narrow."]}, "run_times": {"this_property": ["r²SCAN single point with electric field gradients (24 atoms, 384 k-points, spin-polarised): 41 s on 16 vCPUs (AMD EPYC).", "r²SCAN single point (24 atoms, 384 k-points, spin-polarised): 86 s on 16 vCPUs (AMD EPYC).", "Together these used 34 vCPU-minutes."]}}